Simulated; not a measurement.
{"formula": "LaCuOS", "space_group": "P4/nmm", "property": "infrared spectrum", "method": {"name": "r²SCAN, from the harmonic vibrations at Γ and the Born charges", "program": "dft", "known_error": "In our tests of r²SCAN on 200 measured infrared and Raman lines of 41 crystals, half of the frequencies were within 1.6% and nine in ten within 7%, soft ones worst, but no intensity was compared with a measurement."}, "notes": ["By symmetry, the optical modes are 2A1g + 2B1g + 4Eg, seen in Raman spectra alone; and 3A2u + 3Eu, seen in infrared spectra alone.", "The lines are at their harmonic, transverse frequencies. Stability away from Γ wasn't calculated. Only some are described one by one, mostly the strongest. Intensities are areas, averaged over directions and for a mole of the formula as it's written. A relative one has the largest as 100. Brackets give the direction of the field that is absorbed. Only the main shares of the kinetic energy are given. A line with no motion named may still stretch bonds.", "The remaining notes are on the crystal's structure and ground state.", "r²SCAN puts Cu's and Ag's filled d levels too high, so such a compound's gap is typically 0.6 to 1.1 eV too narrow, and can close."], "values": {"infrared_active_lines": 6, "strongest_line_cm-1": 314, "its_intensity_km_per_mol": 1271, "total_intensity_km_per_mol": 2772, "highest_polar_longitudinal_frequency_cm-1": 561, "lines": [{"frequency_cm-1": 63, "symmetry": "Eu (⊥ c)", "relative_intensity": 0, "raman_active": false, "kinetic_energy": "Cu 62%, La 32%"}, {"frequency_cm-1": 102, "symmetry": "A2u (∥ c)", "relative_intensity": 2, "raman_active": false, "kinetic_energy": "Cu 58%, La 35%"}, {"frequency_cm-1": 145, "symmetry": "Eu (⊥ c)", "relative_intensity": 44, "raman_active": false, "kinetic_energy": "S 83%", "motion": "stretches Cu–S"}, {"frequency_cm-1": 164, "symmetry": "A2u (∥ c)", "relative_intensity": 18, "raman_active": false, "kinetic_energy": "S 77%, Cu 17%", "motion": "stretches Cu–S"}, {"frequency_cm-1": 314, "symmetry": "Eu (⊥ c)", "relative_intensity": 100, "raman_active": false, "kinetic_energy": "O 91%", "motion": "stretches La–O"}, {"frequency_cm-1": 469, "symmetry": "A2u (∥ c)", "relative_intensity": 53, "raman_active": false, "kinetic_energy": "O 90%", "motion": "stretches La–O"}], "all_absorbing_lines_cm-1": [63, 102, 145, 164, 314, 469], "their_relative_intensities": [1, 2, 44, 18, 100, 53]}, "structure": {"origin_choice": 2, "cell": {"a": 3.98, "c": 8.535}, "sites": [["La", "2c", 0.25, 0.25, 0.3515], ["Cu", "2a", 0.75, 0.25, 0], ["O", "2b", 0.75, 0.25, 0.5], ["S", "2c", 0.25, 0.25, 0.8418]], "relaxed_in": "r²SCAN", "starting_structure": "a measured one from the Crystallography Open Database"}, "ground_state": {"method": "r²SCAN", "program": "dft", "energy_above_hull_meV_per_atom": 0, "magnetic_order": "none"}, "notes_on_the_results": {"notes": ["The Born charges, as means over directions and each element's atoms, are 4.62 for La, 0.76 for Cu, −3.16 for O and −2.22 for S."]}, "run_times": {"this_property": ["r²SCAN DFPT Γ-point phonons, permittivity and Born charges with their ground state (8 atoms, 100 k-points, 400-point k-mesh for the field's response in a reduced basis): 70 s on 16 vCPUs (AMD EPYC)."]}}